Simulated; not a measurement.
{"formula": "Sr6Y2Al4O15", "space_group": "C2", "property": "point defect", "of": {"defect": "Si on Al's site", "site": ["Al", "4c", 0.0131, 0.5004, 0.2267]}, "method": {"name": "HSE06 supercell at one k-point, with the atoms held where r²SCAN left them after a search in PBEsol, and corrected for its size", "program": "VASP 6.6.1, with our DFT code for the band gap and the permittivities, and pydefect 0.10.1 for the correction", "known_error": "Twenty donors' levels were 0.13 eV from measured ones on average, but the eight deeper than 0.1 eV were 0.3 off and the worst 1.2."}, "notes": ["Only the nearest neighbours are listed, so longer bonds may be left out.", "The remaining notes are on the crystal's structure and ground state.", "The gap in r²SCAN is typically 20 to 30% too narrow, by our tests."], "caution": "Some of these results are doubtful; see the notes after them.", "structure": {"cell": {"a": 17.58, "b": 5.733, "c": 7.697, "beta": 90.75}, "sites": [["Sr", "2a", 0, 0, 0], ["Sr", "2b", 0, 0.9351, 0.5], ["Sr", "4c", 0.1591, 0.5644, 0.9671], ["Sr", "4c", 0.1733, 0.5451, 0.5042], ["Y", "4c", 0.157, 0.0404, 0.2463], ["Al", "4c", 0.0131, 0.5004, 0.2267], ["Al", "4c", 0.1907, 0.0521, 0.7561], ["O", "2a", 0, 0.5037, 0], ["O", "4c", 0.0432, 0.2159, 0.272], ["O", "4c", 0.0706, 0.6136, 0.6918], ["O", "4c", 0.0883, 0.7039, 0.2589], ["O", "4c", 0.1371, 0.0324, 0.9481], ["O", "4c", 0.1592, 0.0398, 0.5372], ["O", "4c", 0.2399, 0.3199, 0.7667], ["O", "4c", 0.2393, 0.3293, 0.2269]], "relaxed_in": "r²SCAN", "starting_structure": "a calculated one from the Materials Project"}, "values": {"host_band_gap_eV": 5.72, "stable_charges": [1, -1], "transition_levels": [{"charges": "+1/-1", "above_valence_band_eV": 5.28, "below_conduction_band_eV": 0.45}]}, "ground_state": {"method": "r²SCAN", "program": "our DFT code", "energy_above_hull_meV_per_atom": 0, "magnetic_order": "none"}, "notes_on_the_results": {"notes": ["Charges from +1 to −1 were calculated, in a supercell of 81 atoms whose images lie 9.6 Å apart. There, at one k-point, VASP relaxed eleven defect structures with PBEsol, and then, with r²SCAN, the best at each charge that the defect held. A relaxation stops, often at its first step in the second functional, once it is predicted to gain under 4 meV more in the first or 8 meV in the second, and that gain is counted. One that runs out of steps may have up to 50 meV left. The size correction (after Kumagai and Oba) uses a static permittivity of 12 to 21 by axis. Of two sites it is on the one that is lowest at a charge of +1, by 0.19 eV in PBEsol. Its other charges were started only there, and on another site its levels may differ.", "VASP then ran HSE06 on three of the defect's structures and on the perfect cell, with the atoms held. Those are the states that were stable in r²SCAN or might become so, and the hybrid hasn't tested any other charge. The valence-band top is the perfect cell's highest level, moved by r²SCAN's step from its k-point to the true top, and the gap of 5.7 eV is HSE06's by our DFT code.", "As the Fermi level rises through the gap, the defect's charge goes from +1 to −1. (+1/−1) lies 5.28 eV above the valence-band top and 0.45 eV below the conduction-band bottom. It takes more than one electron at once (negative U), and there the charge 0 lies 0.42 eV higher by a hydrogen-like estimate.", "Counting from the valence-band top, the study from r²SCAN's energies, in the same gap, has (+1/−1) at 5.23 eV.", "At a charge of +1, it has 4 O at 1.61 to 1.65 Å, where Al had 4 O at 1.73 to 1.78 Å. At a charge of −1, it has 3 O at 1.68 to 1.74 Å, where Al had 4 O at 1.73 to 1.78 Å, and one O atom has moved 1.4 Å away from the defect's site.", "HSE06 often makes so wide a gap too narrow, by a few tenths of an eV or, in the widest, by over 2 eV, so levels may lie further from one edge or both than is given, and one just inside the true gap may be missed."]}, "run_times": {"this_property": ["Our DFT code, r²SCAN single point (27 atoms, 24 k-points): 18 s on 4 vCPUs (Intel Xeon).", "Our DFT code, HSE06 single point with band energies (27 atoms, 15 k-points, bands at 3 k-points): 6.9 min on 16 vCPUs (Intel Xeon).", "Our DFT code, r²SCAN single point with band energies (27 atoms, 50 k-points, bands at 4 k-points): 35 s on 16 vCPUs (Intel Xeon).", "Our DFT code, r²SCAN DFPT Γ-point phonons, permittivity and Born charges with their ground state (27 atoms, 24 k-points, 48-point k-mesh for the field's response in a reduced basis): 33 min on 16 vCPUs (Intel Xeon).", "pydefect, finite-size charge corrections, 18 runs: 2 to 4 s each on 4 vCPUs, summing to 46 s.", "Its runs, timed or not, include those on the perfect crystal, and the semilocal search for the defect's structures."]}}